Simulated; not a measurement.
{"formula": "Nb6PtSb", "space_group": "Pm-3", "property": "Mössbauer parameters", "of": {"nucleus": "121Sb"}, "method": {"name": "r²SCAN", "program": "dft", "known_error": "In our tests its isomer shifts missed 16 measured ones by 0.5 mm/s on average, and its quadrupole couplings missed 83 measured ones of various elements, three of them Sb's, by 10% in the median."}, "notes": ["The parameters are for atoms at rest. Velocities are for the γ ray of 37.13 keV.", "The hyperfine field rests on the calculated magnetic order, leaves out its orbital and dipolar parts, and isn't given as a value. At Sb in Pd₂MnSb it was 15% too large (Phys. Rev. C 13, OSTI 7362589).", "The isomer shift is against InSb, from the density at the nucleus by a straight line that is fitted to the measured shifts of 16 sites. In our tests that line put InSb itself at +0.47 mm/s, and not at zero. How well it ranks similar crystals hasn't been tested.", "The values leave out spin–orbit coupling."], "caution": "The crystal's structure or ground state is in some doubt; see the notes after the results.", "values": {"sites": {"Sb": {"isomer_shift_mm_per_s": 3.09, "quadrupole_coupling_mm_per_s": 0, "contact_hyperfine_field_T": null}}}, "structure": {"cell": {"a": 5.23}, "sites": [["Nb", "6f", 0.246, 0, 0.5], ["Pt", "1a", 0, 0, 0], ["Sb", "1b", 0.5, 0.5, 0.5]], "relaxed_in": "r²SCAN", "starting_structure": "a calculated one, made by putting other elements into a structure from the Materials Project or the Crystallography Open Database and relaxing it with the learned potential PET-OMat"}, "ground_state": {"method": "r²SCAN", "program": "dft", "energy_above_hull_meV_per_atom": 78, "magnetic_order": "ferromagnetic", "kind_of_order_is_decided_in_this_method": false}, "notes_on_the_results": {"notes": ["At Sb the calculation gives a contact hyperfine field of −4.0 T, counted as positive along the crystal's net spin moment.", "By Löwdin's projections, Sb's valence shell holds 1.35 s and 3.45 p electrons. These counts move charge from anions to cations, so they compare only between sites with like neighbours, and to about 0.03 electron. In a few test crystals an s electron was worth about −19 mm/s of shift, and a p electron +1.", "The remaining notes are on the crystal's structure and ground state.", "The magnetic order is undecided, since the lowest states are too close to rank with confidence. DFT often gives a metal weak moments that the real one lacks, so this one's may not be real."]}, "run_times": {"this_property": ["r²SCAN single point with electric field gradients, 2 runs (8 atoms, spin-polarised): 23 s (1,372 k-points) and 35 s (2,662 k-points) on 16 vCPUs (AMD EPYC).", "r²SCAN single point (8 atoms, 686 k-points, spin-polarised): 54 s on 4 vCPUs (AMD EPYC).", "Together these used 19 vCPU-minutes."]}}